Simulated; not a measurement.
{"formula": "KGeO(PO4)", "space_group": "Pna2_1", "property": "point defect", "of": {"defect": "interstitial H"}, "method": {"name": "HSE06 supercell at one k-point, with the atoms held where r²SCAN left them after a search in PBEsol, and corrected for its size", "program": "VASP 6.6.1, with our DFT code for the band gap and the permittivities, and pydefect 0.10.1 for the correction"}, "notes": ["Charges from +1 to −1 were calculated, in a supercell of 128 atoms whose images lie 11.9 Å apart. There, at one mean-value k-point, away from Γ, VASP relaxed eleven defect structures with PBEsol, and then, with r²SCAN, the best at each charge that the defect held. A relaxation stops, often at its first step in the second functional, once it is predicted to gain under 4 meV more in the first or 8 meV in the second, and that gain is counted. One that runs out of steps may have up to 50 meV left. The size correction (after Kumagai and Oba) uses a static permittivity of 7.8 to 8.9 by axis.", "Only its likeliest places were calculated, so a lower one may have been missed. Only the nearest neighbours are listed, so longer bonds may be left out.", "The remaining notes are on the crystal's structure and ground state.", "The gap in r²SCAN is typically 20 to 30% too narrow, by our tests."], "caution": "Some of these results are doubtful; see the notes after them.", "values": {"host_band_gap_eV": 5.64, "stable_charges": [1, -1], "transition_levels": [{"charges": "+1/-1", "above_valence_band_eV": 4.5, "below_conduction_band_eV": 1.14}]}, "structure": {"cell": {"a": 12.619, "b": 6.305, "c": 10.069}, "sites": [["K", "4a", 0.1087, 0.1889, 0], ["K", "4a", 0.1192, 0.779, 0.253], ["Ge", "4a", 0.1294, 0.498, 0.5641], ["Ge", "4a", 0.2489, 0.754, 0.8131], ["P", "4a", 0.0024, 0.6668, 0.8144], ["P", "4a", 0.1799, 0.0037, 0.5623], ["O", "4a", 0.0141, 0.4831, 0.4336], ["O", "4a", 0.0172, 0.5262, 0.6899], ["O", "4a", 0.0986, 0.812, 0.837], ["O", "4a", 0.0957, 0.1933, 0.2912], ["O", "4a", 0.1098, 0.1961, 0.5934], ["O", "4a", 0.109, 0.8115, 0.5323], ["O", "4a", 0.2235, 0.4668, 0.4302], ["O", "4a", 0.2298, 0.5465, 0.6881], ["O", "4a", 0.243, 0.46, 0.1773], ["O", "4a", 0.2456, 0.5413, 0.9432]], "relaxed_in": "r²SCAN", "starting_structure": "a measured one from the Crystallography Open Database"}, "ground_state": {"method": "r²SCAN", "program": "our DFT code", "energy_above_hull_meV_per_atom": 0, "magnetic_order": "none"}, "notes_on_the_results": {"notes": ["VASP then ran HSE06 on three of the defect's structures and on the perfect cell, with the atoms held. Those are the states that were stable in r²SCAN or might become so, and the hybrid hasn't tested any other charge. The valence-band top is the perfect cell's highest level, moved by r²SCAN's step from its k-point to the true top, and the gap of 5.6 eV is HSE06's by our DFT code.", "As the Fermi level rises through the gap, the defect's charge goes from +1 to −1. (+1/−1) lies 4.50 eV above the valence-band top and 1.14 eV below the conduction-band bottom. It takes more than one electron at once (negative U), and there the charge 0 lies 0.47 eV higher.", "Counting from the valence-band top, the study from r²SCAN's energies, in the same gap, has (+1/0) at 4.21 eV; (0/−1) unsettled at 4.68 eV. That study's energy at a charge of 0 isn't plain r²SCAN's, whose self-interaction tends to spread a carrier. The trapped electron's energy is taken from its orbital, as calculated in the same structure without that carrier. Not all of that study's levels are settled.", "At a charge of +1, it has 1 O at 0.99 Å. At a charge of −1, it has 1 Ge at 1.48 Å and 1 O at 1.70 Å, and one O atom has moved 1.1 Å away from it.", "With self-interaction taken out, the study in r²SCAN traps an electron 1.43 eV from the conduction-band bottom, at a charge of 0. Methods can differ by half an eV or more on such a carrier, even on one structure.", "HSE06 often makes so wide a gap too narrow, by a few tenths of an eV or, in the widest, by over 2 eV, so levels may lie further from one edge or both than is given, and one just inside the true gap may be missed."], "on_the_method": {"known_error": "This sort of defect wasn't checked systematically, but donors' levels deeper than 0.1 eV were 0.3 eV from measured ones on average, and anion vacancies' 0.5 eV."}}, "run_times": {"this_property": ["Our DFT code, r²SCAN single point (64 atoms, 12 k-points): 59 s on 4 vCPUs (Intel Xeon).", "Our DFT code, HSE06 single point (64 atoms, 12 k-points): 2.4 min on 32 vCPUs (AMD EPYC).", "Our DFT code, r²SCAN single point with band energies (64 atoms, 45 k-points, bands at 4 k-points): 45 s on 16 vCPUs (Intel Xeon).", "Our DFT code, r²SCAN DFPT Γ-point phonons, permittivity and Born charges with their ground state (64 atoms, 12 k-points, further k-points of its own for the field's response): 5.9 min on 16 vCPUs (Intel Xeon).", "pydefect, finite-size charge corrections, 19 runs: 2 to 3 s each on 4 vCPUs, summing to 47 s.", "Its runs, timed or not, include those on the perfect crystal, and the semilocal search for the defect's structures."]}}